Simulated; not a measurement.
{"formula": "CoSn", "space_group": "P6_3/mmc", "property": "magnetic ground state among collinear orders", "method": {"name": "r²SCAN", "program": "our DFT code", "known_error": "On metals of V to Ni other than oxides and halides in our tests, it told rightly whether a magnet has a net moment or is an antiferromagnet in 82 of 96, made strong magnets' net moments 14% too large on average, and gave moments to 13 of 22 that have no magnetic order. Its competing phases and elements may have used any of our builds. Put on one zero, their energies agreed within 0.13 meV per atom in nine of ten, but about one magnetic run in fifty ended in another state."}, "notes": ["The moments are spins alone, and a site's is that within a sphere whose radius is about 0.4 of its atom's shortest bond.", "The values with spin–orbit coupling rest on a further run, with no atom moved and the spins started along c. All the others leave it out.", "r²SCAN puts the magnetic metals Cr, Fe and Co too low in energy beside many of their compounds, so one that has been made can seem unstable, most of all where that element is among its competing phases. r²SCAN puts grey tin, the reference for Sn, about 0.1 eV per atom too far below white tin, the metal (against the real difference in Mehl et al., arXiv:2010.07168). So a metal's formation energy can be about 0.1 eV too high for each Sn atom, as our fit to measured intermetallics also finds, with a wide scatter. That changes its energy above the hull only where elemental Sn is a competing phase.", "Plain r²SCAN's moments in the antiferromagnetic metals that we tested were about right where the measured ones are large, but 1 to 2 μB too high where those are about 2 μB or less. Plain r²SCAN also gives moments, small or large, to many metals that have no magnetic order."], "caution": "Some of these results are doubtful; see the notes after them.", "values": {"magnetic_order": "antiferromagnetic", "kind_of_order_is_decided_in_this_method": false, "net_moment_μB_per_formula_unit": 0.0, "site_moments_μB": {"Co": [1.35, -1.35]}, "with_spin_orbit": {"sizes_of_spin_moments_μB": {"Co": 1.35}}, "without_it_on_the_same_k_points": {"sizes_of_spin_moments_μB": {"Co": 1.35}}, "list_of_orders": [{"order": "the ground state's order (spins opposed in none of the Co–Co pairs at 2.40 Å, 2/3 at 4.08 Å and 1/3 at 7.06 Å)", "energy_meV_per_magnetic_atom": -1.3}, {"order": "parallel spins", "energy_meV_per_magnetic_atom": 0}, {"order": "spins opposed in none of the Co–Co pairs at 2.40 Å, 2/3 at 4.08 Å and 2/3 at 7.06 Å", "energy_meV_per_magnetic_atom": 9.1}, {"order": "spins opposed in half of the Co–Co pairs at 2.40 Å, 2/3 at 4.08 Å and 2/3 at 7.06 Å", "energy_meV_per_magnetic_atom": 136}, {"order": "spins opposed in all of the Co–Co pairs at 2.40 Å, none at 4.08 Å and none at 7.06 Å (0.6 μB on Co)", "energy_meV_per_magnetic_atom": 283}]}, "structure": {"cell": {"a": 4.069, "c": 4.827}, "sites": [["Co", "2a", 0, 0, 0], ["Sn", "2c", "1/3", "2/3", 0.25]], "relaxed_in": "r²SCAN", "starting_structure": "a calculated one from the Alexandria database"}, "ground_state": {"method": "r²SCAN", "program": "our DFT code", "energy_above_hull_meV_per_atom": 86}, "repeats": [{"of": "relaxation and ground state", "report": ["VASP relaxed CoSn again in r²SCAN, from our DFT code's structure but with its own starting spins, with VASP's own PAW files and energies of the elements. Our DFT code's values are in brackets.", "It has space group P6_3/mmc, with a = 4.073 Å (4.069 Å), c = 4.822 Å (4.827 Å).", "Formation energy: 0.088 eV per atom (0.086).", "Volume: 17.32 Å³ per atom (17.30).", "Gap: 0.00 eV (0.00).", "Net moment: 0.00 μB per formula unit (0.00).", "Largest site moment: 1.35 μB (1.35).", "Magnetism: undecided, since the lowest states are too close to rank with confidence. One has a net moment of 1.1 μB per formula unit, and the results here are for another, which is antiferromagnetic, with no net moment. Spins are parallel out to 2.41 Å, and opposed in 2/3 of the Co–Co pairs at 4.07 Å and in 2/3 at 4.73 Å. The spins form (110) layers 2.0 Å apart, two up and two down. The moments within atomic spheres, whose radii are about 0.4 of each atom's shortest bond and so grow with it, are Co ±1.35 μB.", "This is the lowest state found from eight collinear starts. On the structure relaxed from parallel spins, rougher runs with fewer k-points give the states these energies in meV per Co, by the share of Co–Co pairs that are opposed: this order (none at 2.40 Å, 2/3 at 4.08 Å and 1/3 at 7.06 Å), −0.9; parallel, 0; none at 2.40 Å, 2/3 at 4.08 Å and 2/3 at 7.06 Å, +9.7; half at 2.40 Å, 2/3 at 4.08 Å and 2/3 at 7.06 Å, +137; all at 2.40 Å, none at 4.08 Å and none at 7.06 Å (0.7 μB on Co), +292. With each relaxed and with the full k-points, this state lies 1.8 meV per Co below parallel spins. The list leaves out further states, from +143 up.", "This order shifts atoms by up to 0.03 Å, which is averaged out in the structure above."], "run_times": {"this_calculation": ["VASP, r²SCAN single point, 8 runs (light settings): from 65 s (4 atoms, 648 k-points) to 6.9 min (8 atoms, 324 k-points, spin-polarised) on 4 vCPUs (AMD EPYC), summing to 26 min.", "VASP, r²SCAN single point, 6 runs (spin-polarised): from 7.0 min to 49 min (both of those: 8 atoms, 400 k-points, light settings) on 16 vCPUs, summing to 2.3 h.", "VASP, r²SCAN single point (16 atoms, 528 k-points, spin-polarised): 36 min on 32 vCPUs (Intel Xeon).", "The learned potential PET-OMat, finite-difference Hessian to precondition DFT's relaxation, 13 runs: from 7 s to 16 s (both of those: 4 atoms) on 4 vCPUs, summing to 2.1 min.", "VASP, r²SCAN relaxation, 8 runs (spin-polarised): from 4.5 min (4 atoms, 384 k-points, 5 steps) to 51 min (16 atoms, 72 k-points, 4 steps) on 16 vCPUs, summing to 2.1 h.", "VASP, r²SCAN relaxation, 3 runs (4 atoms, 384 k-points): from 2.9 min to 4.4 min (both of those: 2 steps) on 4 vCPUs, summing to 10 min.", "VASP, r²SCAN relaxation, 2 runs (spin-polarised, 3 steps): 25 min (8 atoms, 1,056 k-points) and 84 min (16 atoms, 528 k-points) on 32 vCPUs (AMD EPYC).", "VASP, r²SCAN single point with band energies (16 atoms, 528 k-points, bands at 111 k-points, spin-polarised): 42 min on 32 vCPUs (Intel Xeon).", "Together these used 172 vCPU-hours."]}}], "notes_on_the_results": {"notes": ["By their coarse meshes of k-points, the list's energies can be several meV off.", "Another structure of this formula, one from the Materials Project in space group P6/mmm, lies 21 meV per atom below the crystal.", "The magnetic order is undecided, since the lowest states are too close to rank with confidence. One of them has a net moment of 1.1 μB per formula unit, and the values are for another. Spins are parallel out to 2.41 Å, and opposed in 2/3 of the Co–Co pairs at 4.07 Å and in 2/3 at 4.73 Å. The spins form (110) layers 2.0 Å apart, two up and two down.", "This is the lowest state found from eight collinear starts. The list's distances and energies, per Co, are from rougher runs with fewer k-points, on the structure relaxed from parallel spins. With the two compared states relaxed and with the full k-points, this state lies 3.3 meV per Co below parallel spins. The list leaves out further states, from +138 up.", "In its magnetic order, a distortion shifts atoms by up to 0.03 Å, which is averaged out in the structure that is given."]}}